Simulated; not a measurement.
{"formula": "Ba2P7Br", "space_group": "P2_1/m", "property": "large polarons", "method": {"name": "r²SCAN+rVV10, by Fröhlich's model and Feynman's solution of it, from the band masses, the Born charges and the vibrations at Γ, with the response to a field in r²SCAN", "program": "dft", "known_error": "In our tests on six simple semiconductors and halides, the electrons' coupling lay within 20% of the value that follows from measurements in five (listed by Devreese, arXiv:cond-mat/0004497) and was half of it in CuCl (whose measured phonon we took from memory), and holes, edges of d or f bands and compounds of Pb, Bi or Po weren't tested."}, "notes": ["Spin–orbit coupling is left out. Where an edge is made of the levels of Br, other than s levels, it can change that carrier's mass severalfold, and the other values change with the mass.", "Masses are in electron masses, at the polar phonons' energy from each band edge, and α is the Fröhlich coupling. The model leaves out short-range forces, which can trap a carrier whatever its α.", "Here k is in the reciprocal vectors of the cell that is given.", "The remaining notes are on the crystal's structure and ground state.", "The gap in r²SCAN+rVV10 is typically 20 to 30% too narrow, by our tests."], "caution": "Some of these results are doubtful; see the notes after them.", "structure": {"cell": {"a": 6.323, "b": 6.851, "c": 11.892, "beta": 95.88}, "sites": [["Ba", "2e", 0.0666, 0.25, 0.352], ["Ba", "2e", 0.2869, 0.25, 0.9543], ["P", "2e", 0.4921, 0.25, 0.551], ["P", "2e", 0.8313, 0.25, 0.5929], ["P", "2e", 0.8328, 0.25, 0.7767], ["P", "4f", 0.3588, 0.079, 0.687], ["P", "4f", 0.3735, 0.5045, 0.1961], ["Br", "2e", 0.8459, 0.25, 0.0853]], "relaxed_in": "r²SCAN+rVV10", "starting_structure": "a calculated one from the Materials Project"}, "values": {"electron_frohlich_coupling": 1.74, "electron_polaron_binding_meV": 30, "electron_polaron_mass_m_e": 0.99, "hole_frohlich_coupling": 2.08, "hole_polaron_binding_meV": 36, "hole_polaron_mass_m_e": 1.2, "mean_longitudinal_polar_phonon_meV": 17}, "ground_state": {"method": "r²SCAN+rVV10", "program": "dft", "energy_above_hull_meV_per_atom": 0, "magnetic_order": "none"}, "notes_on_the_results": {"notes": ["ε∞ is 6.23 and ε₀ is 11.2, and 1/ε∞ − 1/ε₀, as a mean over directions, is 0.0707. The longitudinal polar modes that screen most lie between 12 and 19 meV.", "Electrons, at the zone-boundary point k = (0.5, 0.5, 0): the conductivity mass is 0.69, and α uses ⟨√m⟩² = 0.73, over 2 bands. Summed over the polar modes, α is 1.74, and with a mean phonon of 17 meV the length √(ħ/2mω) is 17.8 Å. The polaron is bound by 29.6 meV, and its mass is 0.99. The bands' mixing, which is left out, would make the polaron heavier. By direction and band, the masses run from about 0.20 to 1.3 or more, so one mass stands for them only roughly.", "Holes, at the zone-boundary point k = (0, 0, 0.5): the conductivity mass is 0.59, and α uses ⟨√m⟩² = 1.1. Summed over the polar modes, α is 2.08, and with a mean phonon of 17 meV the length √(ħ/2mω) is 14.3 Å. The polaron is bound by 36.3 meV, and its mass is 1.2. With the band's anisotropy, the coupling adds to the polaron's mass, to first order, as α = 3.57 would in a round band. By direction and band, the masses run from about 0.22 to 14 or more, so one mass stands for them only roughly.", "Each band within 0.12 eV of an edge is calculated out to 0.4 Å⁻¹ from it, and interpolated smoothly between the calculated directions. The conductivity mass is from the carriers' mean squared speed in those bands, by Boltzmann's weights. Their kT is set to two fifths of the phonons' energy, so that a parabolic band's current would be carried at that energy.", "For the coupling and the range of masses, a band is taken as a parabola in each direction, which understates α and the polaron's mass where it flattens further out. Where it doesn't reach the phonons' energy, the parabola is fitted where it comes nearest to that, and is rough. In the coupling, a split-off band counts by its Boltzmann factor at 300 K, or is left out if it's over 0.04 eV away and flat in some direction. A polaron's mass is the conductivity mass times the factor that Feynman's whole solution gives for the ellipsoid that best fits its band."]}, "run_times": {"this_property": ["r²SCAN+rVV10 finite-difference Γ-point phonons with their ground state (20 atoms, 36 k-points): 2.3 min on 16 vCPUs (AMD EPYC).", "r²SCAN DFPT permittivity and Born charges with their ground state (20 atoms, 36 k-points, further k-points of its own for the field's response): 53 s on 16 vCPUs (AMD EPYC).", "r²SCAN+rVV10 single point with band energies, 3 runs (20 atoms, 24 k-points): from 6 s (bands at 8 k-points) to 14 s (bands at 105 k-points) on 16 vCPUs (AMD EPYC), summing to 33 s.", "r²SCAN+rVV10 single point with band energies (20 atoms, 24 k-points, bands at 169 k-points): 30 s on 16 vCPUs (Intel Xeon).", "Together these used 67 vCPU-minutes."]}}